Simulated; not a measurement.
{"fragment": "CpH", "formula": "C5H6", "abbreviations": {"CpH": "cyclopentadiene, C5H6"}, "face": "δ-Ni₂Si(100)", "about": "Part of a network of reactions for the thermal atomic layer deposition of Ni2Si on itself. The slab was cut from the crystal at rev-vdW-DF2's lattice (a = 5.016, b = 3.715, c = 7.040 Å), and is 6.9 Å thick, with its lowest 44% of atoms held and Ni outermost. In rev-vdW-DF2 it had the lowest surface energy, by only 1 to 3%, of 57 endings of 9 low-index faces that aren't polar, each in its smallest cell, at chemical potentials midway between those of the film's equilibria with its two neighbouring solids. In rev-vdW-DF2's tests of this slab with Cl, CO and an adatom, a finer k-mesh than the energies' moved an energy of adsorption by up to 0.007 eV (0.5%), a wider cell (where the site was the same) by 0.009 eV (0.7%), and more held layers by 0.07 eV (5.0%), where the percentages are of those energies' mean size. The film is taken to be this form of the crystal, though it may grow in another, or be amorphous.", "method": "Plane-wave PAW DFT. rev-vdW-DF2 made the structures and vibrations, from starts that learned potentials proposed, and r²SCAN+rVV10, optB88-vdW and RPBE are single points on those structures. optB88-vdW is close kin to rev-vdW-DF2, so their agreement shows little, and RPBE has no dispersion, so it binds large fragments too weakly. A star marks what is adsorbed. Each fragment is alone in its cell on a clean face, where a film that grows is crowded and rough. Energies are electronic, with no zero-point energy unless they say so. The slab is Ni48Si24, with its lowest 32 atoms held, in a cell of 1.05 nm² by 22.5 Å, with a dipole correction. Its k-mesh is 2×2 shifted for structures and 3×3 for energies, which are extrapolated from a Gaussian smearing of 0.2 eV. Each energy had a search for lower electronic states. rev-vdW-DF2's also tested for a magnet, and the other methods have spin only where it found one. Free molecules and solids were relaxed in rev-vdW-DF2 too, in cells and meshes of their own, and each method has one cutoff for them and the slab. Atoms count as bonded within 1.22 times the sum of their covalent radii plus 0.1 Å, and hollows of different stacking aren't told apart. Wavenumbers are with the slab held still, so by the reduced mass the stretch of a bond to one of its atoms is too low, by up to about half where that atom is much the lighter.", "search": "The learned potential PET-MAD relaxed 112 starts, which were made by docking it at random sites. It then tried 96 changes to the lowest. Another learned potential relaxed 144 more starts. DFT relaxed 2 of the proposed structures.", "known_errors": ["Against 9 binding energies of H, O and small molecules on Ru, Rh and Ir, derived from measurements, the mean absolute error was 0.33 eV (29% of the mean size) in rev-vdW-DF2, 0.49 (43%) in r²SCAN+rVV10, 0.33 (29%) in optB88-vdW and 0.29 (25%) in RPBE. In rev-vdW-DF2, all of them were too strong. RPBE's error is mostly that of NH₃ and two alkanes, which it binds too weakly or not at all. In rev-vdW-DF2, 7 differences between them of over 0.2 eV (0.61 on average) were 25% off, and 100% had the right sign. So rev-vdW-DF2 missed our pass mark (0.2 eV and 25%, with differences under 50% off and 85% right in sign). Trends between faces are barely tested. No measured case had a halogen, a precursor or a large ligand, or was on Mo or a compound.", "A random 75 early fragments were searched again, about three times as hard and from another seed. In rev-vdW-DF2 that found a state over 0.1 eV lower (3% of a mean formation energy) in 6 of them, by at most 0.8 eV. The larger ones among them had had about 50 to 65 starts on PET-MAD, where later ones have 112."], "adsorption_energy_eV": {"reaction": "CpH(g) → CpH*", "rev-vdW-DF2": -2.15, "r²SCAN+rVV10": -2.41, "optB88-vdW": -2.06, "RPBE": -0.99, "range": "1.42 eV, 75% of their mean size (0.35 eV without RPBE)", "signs": "agree"}, "formation_energy_eV": {"reaction": "5 CH4(g) → CpH* + 7 H2(g)", "rev-vdW-DF2": 3.85, "r²SCAN+rVV10": 4.35, "optB88-vdW": 3.91, "RPBE": 5.51, "range": "1.66 eV, 38% of their mean size (0.50 eV without RPBE)", "signs": "agree"}, "desorption": {"about": "Whole, by detailed balance with an ideal gas, assuming that every collision sticks with no barrier, on 15 sites a nm². It may react sooner. The adsorbate's atoms vibrate harmonically on a rigid slab, with imaginary modes and those under 50 cm⁻¹ raised to that, which understates the entropy of what is loosely bound.", "°C": [200, 300, 400], "rev-vdW-DF2_zero_point_change_on_adsorbing_eV": 0.04, "free_energy_of_adsorption_at_10_Pa_eV": {"rev-vdW-DF2": [-0.77, -0.5, -0.22], "r²SCAN+rVV10": [-1.04, -0.76, -0.49], "optB88-vdW": [-0.69, -0.41, -0.14], "RPBE": [0.39, 0.66, 0.94]}, "log10_rate_constant_per_s": {"rev-vdW-DF2": [-4.3, -0.4, 2.2], "r²SCAN+rVV10": [-7.1, -2.7, 0.3], "optB88-vdW": [-3.3, 0.3, 2.9], "RPBE": [8.1, 9.8, 10.9], "range": [15.2, 12.5, 10.6], "range_without_RPBE": [3.8, 3.0, 2.6]}}, "in_rev-vdW-DF2": {"bonded": "C to 1 Ni (×4)", "bonds_to_the_slab_Å": {"C1–Ni(s)": [2.13], "C3–Ni(s)": [2.12], "C5–Ni(s)": [2.08], "C10–Ni(s)": [2.08]}, "own_bonds_Å": {"C1–C3": 1.49, "C3–C5": 1.41, "C5–C7": 1.52, "C1–C10": 1.41, "C7–C10": 1.52}, "bader_charge_e": -0.18, "bader_charges_e": {"C1": -0.11, "C3": -0.11, "C5": -0.12, "C7": 0.04, "C10": -0.12}, "work_function_eV": {"clean": 4.95, "with_it": 4.27}, "d_band_centre_of_the_bonded_atoms_when_clean_eV": -1.33, "largest_move_of_a_slab_atom_Å": 0.33, "wavenumbers_cm-1": "74 130 140 232 284 337 418 555 727 730 739 750 839 867 882 938 945 956 1047 1053 1112 1228 1240 1305 1344 1405 1409 2886 2953 3074 3076 3090 3100", "poses_and_their_eV_above_it_on_the_structures_mesh": [["C to 1 Ni (×4)", 0.0], ["C to 1 Ni (×4)", 0.09]], "structure_Å": "C1 0.00 0.00 1.89; H2 0.20 1.04 2.17; C3 1.08 -1.02 1.89; H4 2.10 -0.77 2.17; C5 0.49 -2.30 1.99; H6 1.02 -3.17 2.39; C7 -1.00 -2.14 2.20; H8 -1.22 -2.36 3.26; H9 -1.65 -2.81 1.61; C10 -1.25 -0.65 1.99; H11 -2.14 -0.17 2.39; Ni(s) -1.13 0.20 0.10; Ni(s) 1.33 -2.13 0.09"}, "run_times": ["a search for a fragment's poses with the learned potential PET-MAD (83 atoms): 505 s on 16 vCPUs (AMD EPYC).", "relaxations with a learned potential, and not DFT (83 atoms): 31 s on one shared H100.", "rev-vdW-DF2 relaxation of a slab, 3 runs (72 to 83 atoms): 23 to 84 s each on 16 vCPUs (AMD EPYC).", "rev-vdW-DF2 single point on a slab, with a search for lower electronic states, 3 runs (72 to 83 atoms): 21 to 200 s each on 16 vCPUs (AMD EPYC).", "r²SCAN+rVV10 single point on a slab, with a search for lower electronic states, 2 runs (72 to 83 atoms): 89 to 151 s each on 16 vCPUs (AMD EPYC).", "optB88-vdW single point on a slab, with a search for lower electronic states, 2 runs (72 to 83 atoms): 32 to 36 s each on 16 vCPUs (AMD EPYC).", "RPBE single point on a slab, with a search for lower electronic states, 2 runs (72 to 83 atoms): 26 to 42 s each on 16 vCPUs (AMD EPYC).", "rev-vdW-DF2 force constants of an adsorbate by finite differences in the DFT code, 2 runs (83 atoms): 354 to 465 s each on 16 vCPUs (AMD EPYC)."]}